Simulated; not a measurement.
{"formula": "La2ScIr4Sb3", "space_group": "P-4m2", "property": "Mössbauer parameters", "of": {"nucleus": "193Ir"}, "method": {"name": "r²SCAN", "program": "dft", "known_error": "These runs use's own PAW data, which differ from the ground state's."}, "notes": ["Spin–orbit coupling is left out, which can move the gradients at and beside Ir and Sb. In our tests it moved some heavy elements' by next to nothing, and Bi's in Bi₂Se₃ by over half."], "structure": {"cell": {"a": 4.341, "c": 11.424}, "sites": [["La", "2g", 0, 0.5, 0.2564], ["Sc", "1a", 0, 0, 0], ["Ir", "1c", 0.5, 0.5, 0.5], ["Ir", "1d", 0, 0, 0.5], ["Ir", "2g", 0, 0.5, 0.86], ["Sb", "1b", 0.5, 0.5, 0], ["Sb", "2g", 0, 0.5, 0.6326]], "relaxed_in": "r²SCAN", "starting_structure": "a calculated one from the Alexandria database"}, "values": {"sites": {"Ir1": {"isomer_shift_mm_per_s": -1.18, "quadrupole_splitting_mm_per_s": -2.69, "Vzz_1e21_V_per_m2": -17.4, "asymmetry": 0, "Vzz_axis": "along c"}, "Ir2": {"isomer_shift_mm_per_s": -1.2, "quadrupole_splitting_mm_per_s": -1.68, "Vzz_1e21_V_per_m2": -10.9, "asymmetry": 0, "Vzz_axis": "along c"}, "Ir3": {"isomer_shift_mm_per_s": 0.43, "quadrupole_splitting_mm_per_s": 6.1, "Vzz_1e21_V_per_m2": 39.1, "asymmetry": 0.25, "Vzz_axis": "at right angles to c"}}, "mean_isomer_shift_mm_per_s": -0.38}, "ground_state": {"method": "r²SCAN", "program": "dft", "energy_above_hull_meV_per_atom": 95, "magnetic_order": "none"}, "notes_on_the_results": {"notes": ["The parameters are for atoms at rest. Velocities are for the γ ray of 73 keV. The splitting has the sign of eQVzz, for the ground level's tabulated quadrupole moment Q of +751 mb (Stone, IAEA, INDC(NDS)-0833, 2021). A site's number counts its element's sites in the structure's order.", "By Löwdin's projections in the DFT code, Ir1's d orbitals hold 8.19 electrons, and dxy + dx²−y² − (dxz + dyz)/2 − dz² is −0.17, with z along the axis of Vzz; Ir2's d orbitals hold 8.17 electrons, and dxy + dx²−y² − (dxz + dyz)/2 − dz² is −0.10, with z along the axis of Vzz; Ir3's d orbitals hold 8.26 electrons, and dxy + dx²−y² − (dxz + dyz)/2 − dz² is −0.02, with z along the axis of Vzz. These counts move charge from anions to cations, so they compare only between sites with like neighbours, and to about 0.03 electron. A positive imbalance makes Vzz more positive, but uneven p orbitals, which aren't counted, often outweigh it.", "The isomer shift is against Ir metal, from the density at the nucleus by a straight line that is fitted to the measured shifts of 7 sites. So few sites make the known error itself unsure, and five of them are complex ions, which we calculated in salts of our own choice."]}, "run_times": {"this_property": ["r²SCAN single point with electric field gradients (10 atoms, 1,960 k-points): 2.0 min on 4 vCPUs (Intel Xeon).", "r²SCAN single point with electric field gradients on a coarser k-mesh as a check (10 atoms, 864 k-points): 2.4 min on 4 vCPUs (Intel Xeon).", "r²SCAN single point (10 atoms, 384 k-points): 24 s on 4 vCPUs (AMD EPYC).", "Together these used 19 vCPU-minutes."]}}